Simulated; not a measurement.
{"formula": "CaYPd5P2", "space_group": "P4/mmm", "property": "optical response and colour of a metal", "method": {"name": "r²SCAN", "program": "dft", "known_error": "In our tests on 21 metals, its reflectance near 633 nm missed the measured one by 4 percentage points in the median, but by 19 to 28 in copper, TiN and AuAl₂, and in an earlier test by 38 in VN."}, "notes": ["The spectrum is that of independent particles, without local fields or spin–orbit coupling. The free electrons' damping isn't calculated, but taken as 0.1 eV. The transitions between bands are smeared by 0.1 eV, and their lifetimes, which would smooth peaks and dips, are left out.", "A reflectance is a flat surface's at normal incidence, and the colour is that of its mirror reflection in daylight. They and ε are means over polarisations. The film is free-standing and has that mean ε, and the sunlight is AM1.5G. The sphere is far smaller than the wavelength, and a value for a range is a mean over photon energy.", "The lowest plasmon is taken as the first energy at which ε₁ rises through zero with an ε₂ under 2, or under 5 if that zero is sharp. The strongest peak of energy loss can lie far higher. Over 8 eV ε₁ often grazes zero, so the plasmon can be many eV wide, and another zero could have counted. Its energy hasn't been tested against measurement."], "structure": {"cell": {"a": 4.15, "c": 8.719}, "sites": [["Ca", "1a", 0, 0, 0], ["Y", "1b", 0, 0, 0.5], ["Pd", "1c", 0.5, 0.5, 0], ["Pd", "4i", 0, 0.5, 0.2398], ["P", "2h", 0.5, 0.5, 0.3725]], "relaxed_in": "r²SCAN", "starting_structure": "a calculated one from the Alexandria database"}, "values": {"unscreened_plasma_energy_of_free_electrons_eV": 3.09, "least_unscreened_plasma_energy_over_polarisations_eV": 2.32, "polarisation_of_plasmon_and_onset": "across c", "lowest_plasmon_eV": 12.04, "interband_onset_eV": null, "reflectance_percent": {"450 nm": 52, "550 nm": 58, "633 nm": 61, "650 nm": 61}, "permittivity_at_633_nm": {"ε1": -5.2, "ε2": 23}, "interband_ε2": {"0.5 eV": 29, "0.75 eV": 43, "1 eV": 39, "1.25 eV": 35, "1.5 eV": 32, "2 eV": 22, "3 eV": 9.3, "5 eV": 5.6}, "plasmonic_quality_−ε1/ε2_at_633_nm": 0.22, "colour_CIELAB": {"L*": 81, "a*": -1, "b*": 7, "C*": 7}, "sunlight_absorbed_by_an_opaque_piece_percent": 42, "daylight_through_a_10_nm_film_percent": 24, "width_of_hyperbolic_range_eV": 0.03, "absorption_of_a_small_sphere_in_water_um2_per_um3": {"400 to 700 nm": 19, "700 to 1350 nm": 4.1}, "mean_interband_ε2_from_800_to_2500_nm": 37}, "ground_state": {"method": "r²SCAN", "program": "dft", "energy_above_hull_meV_per_atom": 60, "magnetic_order": "none"}, "notes_on_the_results": {"notes": ["The free electrons' plasma energy is 3.09 eV (3.4 across c and 2.3 along c). The plasmon is given for light polarised across c, where the crystal conducts best. That polarisation's ε₁ first rises through zero at 0.54 eV, but with an ε₂ of 27 that is too damped to count as a plasmon. The lowest zero that is sharp, or has little loss, is the plasmon at 12.04 eV.", "Up to 8 eV, the mean ε₂ of the transitions between bands has a local peak of 43 at 0.8 eV. For light polarised across c, the ε₂ of the transitions between bands is already over 1 at 0.3 eV, the lowest energy that is looked at, so no onset is given. A clear window, in which it stays under 1 just above the plasmon, is looked for only where the plasmon lies under 5 eV.", "At 633 nm, depending on the polarisation, it reflects 59% across c and 66% along c, a contrast of 7 points.", "Between 0.5 and 5 eV, a small sphere of it in water absorbs with its most prominent peak at 4.36 eV, where its cross-section for each volume is 64 μm² per μm³ and ε is −0.73 + 5.6i for the polarisation that absorbs most. The sphere's plasmon needs ε₁ near −3.5 and a small ε₂.", "From 1.10 eV to 1.86 eV, ε₁ is negative for one polarisation and positive for another, and that is the widest of several such stretches. But to count as hyperbolic it has to be larger in size than ε₂ in both, and no such range is 0.05 eV wide. Within that stretch it comes nearest at 1.53 eV, where ε is 5.5 + 29i across c and −7.2 + 37i along c."]}, "run_times": {"this_property": ["r²SCAN single point with independent-particle optics (9 atoms, 384 k-points, 192-point k-mesh for the optics, 143 bands, k·p interpolation between the k-points): 58 s on 4 vCPUs (AMD EPYC)."]}}